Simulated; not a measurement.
{"formula": "FrLuF4", "space_group": "C2/c", "property": "spin–orbit splittings at the band edges", "method": {"name": "r²SCAN with spin–orbit coupling", "program": "dft", "known_error": "In our tests on 11 semiconductors with no atom heavier than tellurium, r²SCAN's split-off energies were typically 5% under the measured ones (in Carrier and Wei, arXiv:cond-mat/0403409), while its gaps are usually too narrow, and its spin splittings have had only one test against measurement (Sakano et al., arXiv:1205.3005)."}, "notes": ["The bands, and so the gap, were made self-consistent with spin–orbit coupling, with no atom moved.", "The crystal has an inversion, which with time reversal keeps every level twofold, so no band's spins are split.", "r²SCAN puts lutetium's filled 4f level too high, so it may form the valence top here or mix into it, where a real crystal's doesn't.", "Coordinates of k are in the reciprocal axes of the conventional cell.", "The remaining notes are on the crystal's structure and ground state.", "Nearly all the compounds of Fr from which the hull is built are copies of like elements' compounds, so a missing competing phase is likelier than usual.", "r²SCAN puts Lu's filled 4f levels above fluorine's 2p band, so a fluoride's gap can be too narrow in r²SCAN. In our tests two Lu fluorides' gaps lay 1.2 to 1.3 eV under those with Y in place of Lu, against 0.2 to 0.3 in HSE06.", "The gap of a halide in r²SCAN is typically 25 to 35% too narrow, by our tests.", "With spin–orbit coupling a gap in r²SCAN is usually too narrow, so it needn't be nearer the real one than the gap without."], "values": {"r²SCAN_gap_without_the_coupling_eV": 6.02, "r²SCAN_gap_with_the_coupling_eV": 5.46, "valence_top_at": "near k = (0.06, 0.98, 0.19)", "conduction_bottom_at": "Γ", "valence_spin_splitting_meV": 0, "valence_spin_splitting_coefficient_α_eV_Å": 0, "conduction_spin_splitting_meV": 0, "conduction_spin_splitting_coefficient_α_eV_Å": 0}, "structure": {"cell": {"a": 8.771, "b": 12.803, "c": 5.651, "beta": 123.09}, "sites": [["Fr", "4e", 0, 0.1414, 0.25], ["Lu", "4e", 0, 0.5833, 0.25], ["F", "8f", 0.1502, 0.307, 0.6996], ["F", "8f", 0.1643, 0.4636, 0.1865]], "relaxed_in": "r²SCAN", "starting_structure": "a guess, made by putting other elements into another crystal's structure, with its cell estimated from like compounds, by learned potentials and a fit to DFT's volumes"}, "ground_state": {"method": "r²SCAN", "program": "dft", "energy_above_hull_meV_per_atom": 72, "magnetic_order": "none"}, "notes_on_the_results": {"notes": ["Without the coupling, the valence edge at the zone-boundary point k = (0, 1, 0) has three levels within 93 meV. With it, the second pair of levels there lies 69 meV lower than the first, and the third 123 meV lower. The closest fit to one threefold level has a split-off energy of 65 meV. That doesn't count as a value, since without the coupling another level lies only 86 meV beyond them, and may be among those pairs.", "Without the coupling, the conduction edge isn't a threefold level that lies clear of the other bands, so it gets no split-off energy."]}, "run_times": {"this_property": ["r²SCAN+SOC single point with band energies (12 atoms, 36 k-points, with a search for the band edges over many further k-points): 8.9 min on 16 vCPUs (Intel Xeon)."]}}